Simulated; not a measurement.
{"formula": "Sc3Zr2In4", "space_group": "C2/m", "property": "orbital make-up of the electronic states", "method": {"name": "r²SCAN, with Löwdin's projections of the states", "program": "our DFT code", "known_error": "In our tests on 61 crystals, our DFT code and VASP agreed within 0.05 eV on a centre and 1 point on a share nine times in ten, but another choice of orbitals often changes a share by 10 to 60% of itself, and typically moves a centre by 0.1 eV, or by 0.3 for an early metal's d and 0.7 for a metal's p."}, "notes": ["Our DFT code projects the states on free atoms' orbitals, made orthogonal by Löwdin's method, and our own script averages over energy, so counts and shares are approximate.", "A shell's centre is the mean energy of the middle 80% of its filled states, over all its element's atoms, and its marks are the means around their 10% and 90% points. Its count includes its share of the bonds, so a formally empty shell has one too.", "Energies are from the Fermi level, and states are counted down to −17 eV. A shell may have gaps between its marks, so its centre is a mean and needn't be a level. Weight in a distant band can pull a mark far out, and the centre too.", "Densities of states are of both spins, and are converged to about 5%, except beside narrow peaks and in dips. Those at the Fermi level are averaged over about 0.1 eV, so beside a steep edge they take in its tail.", "The rest of the states lies in shells that aren't named, such as most elements' outer s, or in no orbital, as between the atoms. Most metals' empty p shells aren't projected on, so their neighbours' counts and shares take in part of that weight.", "The d shell of Sc is wide enough to take in part of the neighbours' states, so its weight in the filled states and at the Fermi level can be too high.", "These states are calculated without spin–orbit coupling, which would split In 5p.", "The remaining notes are on the crystal's structure and ground state.", "r²SCAN can give a metal moments that are too large, or that the real one lacks, and can choose the wrong order."], "values": {"filled_shells": {"Sc 3d": {"electrons_per_atom": 1.8, "centre_eV": -1.41, "lower_mark_eV": -4.4, "upper_mark_eV": -0.3}, "Zr 4d": {"electrons_per_atom": 3.1, "centre_eV": -1.59, "lower_mark_eV": -4.5, "upper_mark_eV": -0.4}, "In 5s": {"electrons_per_atom": 1.1, "centre_eV": -6.0, "lower_mark_eV": -7.9, "upper_mark_eV": -2.9}, "In 5p": {"electrons_per_atom": 2.4, "centre_eV": -2.52, "lower_mark_eV": -5.9, "upper_mark_eV": -0.8}}, "states_at_the_fermi_level_per_eV_per_atom": 0.55, "mean_states_per_eV_per_atom_in_ranges_from_the_fermi_level": {"−1.5 to 0 eV": 0.77, "−0.3 to 0 eV": 0.46, "0 to 0.3 eV": 0.84, "0 to 1.5 eV": 0.86}, "shares_at_the_fermi_level_percent": {"Sc 3d": 42, "Zr 4d": 36, "In 5p": 15, "In 5s": 1, "the rest": 6}, "states_at_the_fermi_level_per_eV_per_atom_of_its_element": {"Sc 3d": 0.7, "Zr 4d": 0.88, "In 5s": 0.013, "In 5p": 0.19}}, "structure": {"cell": {"a": 9.461, "b": 4.555, "c": 9.605, "beta": 100.95}, "sites": [["Sc", "2a", 0, 0, 0], ["Sc", "4i", 0.3268, 0, 0.4301], ["Zr", "4i", 0.3432, 0, 0.7809], ["In", "4i", 0.0012, 0, 0.6602], ["In", "4i", 0.3267, 0, 0.1047]], "relaxed_in": "r²SCAN", "starting_structure": "a calculated one from the Alexandria database"}, "ground_state": {"method": "r²SCAN", "program": "our DFT code", "energy_above_hull_meV_per_atom": 74, "magnetic_order": "antiferromagnetic"}, "notes_on_the_results": {"notes": ["Within 1.5 eV of the Fermi level the density of states, per eV and atom and averaged over about 0.1 eV, is highest (1.14) at the upper end of that range. Within 1.5 eV of the Fermi level it is lowest (0.45) at −0.10 eV."]}, "run_times": {"this_property": ["Our DFT code, r²SCAN single point with density of states (18 atoms, 128 k-points, 735-point k-mesh for the density of states, spin-polarised): 2.2 min on 16 vCPUs (AMD EPYC)."]}}